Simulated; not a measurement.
{"formula": "La4Mn3RuSi4", "space_group": "P-4m2", "property": "orbital make-up of the electronic states", "method": {"name": "r²SCAN, with Löwdin's projections of the states", "program": "our DFT code", "known_error": "In our tests on 61 crystals, our DFT code and VASP agreed within 0.05 eV on a centre and 1 point on a share nine times in ten, but another choice of orbitals often changes a share by 10 to 60% of itself, and typically moves a centre by 0.1 eV, or by 0.3 for an early metal's d and 0.7 for a metal's p."}, "notes": ["Our DFT code projects the states on free atoms' orbitals, made orthogonal by Löwdin's method, and our own script averages over energy, so counts and shares are approximate.", "A shell's centre is the mean energy of the middle 80% of its filled states, over all its element's atoms, and its marks are the means around their 10% and 90% points. Its count includes its share of the bonds, so a formally empty shell has one too.", "Energies are from the Fermi level, and states are counted down to −12 eV, or −17 for La 5d and Si 3p. A shell may have gaps between its marks, so its centre is a mean and needn't be a level. Weight in a distant band can pull a mark far out, and the centre too.", "Densities of states are of both spins, and are converged to about 5%, except beside narrow peaks and in dips. Those at the Fermi level are averaged over about 0.1 eV, so beside a steep edge they take in its tail.", "The rest of the states lies in shells that aren't named, such as most elements' outer s, or in no orbital, as between the atoms. Most metals' empty p shells aren't projected on, so their neighbours' counts and shares take in part of that weight.", "The d shell of La is wide enough to take in part of the neighbours' states, so its weight in the filled states and at the Fermi level can be too high.", "The f shell of La is empty in the free atom, so its count is mixed in from other states, and its weight in the filled states and at the Fermi level depends much on the projection.", "The remaining notes are on the crystal's structure and ground state.", "r²SCAN can give a metal moments that are too large, or that the real one lacks, and can choose the wrong order."], "caution": "The crystal's structure or ground state is in some doubt; see the notes after the results.", "values": {"filled_shells": {"La 5d": {"electrons_per_atom": 2.3, "centre_eV": -1.98, "lower_mark_eV": -6.2, "upper_mark_eV": -0.3}, "La 4f": {"electrons_per_atom": 0.2, "centre_eV": -1.62, "lower_mark_eV": -4.5, "upper_mark_eV": -0.2}, "Mn 3d": {"electrons_per_atom": 5.6, "centre_eV": -3.12, "lower_mark_eV": -4.3, "upper_mark_eV": -1.2}, "Ru 4d": {"electrons_per_atom": 7.4, "centre_eV": -2.58, "lower_mark_eV": -4.8, "upper_mark_eV": -0.9}, "Si 3p": {"electrons_per_atom": 3.1, "centre_eV": -2.73, "lower_mark_eV": -4.5, "upper_mark_eV": -1.0}}, "states_at_the_fermi_level_per_eV_per_atom": 0.54, "mean_states_per_eV_per_atom_in_ranges_from_the_fermi_level": {"−1.5 to 0 eV": 0.65, "−0.3 to 0 eV": 0.59, "0 to 0.3 eV": 0.5, "0 to 1.5 eV": 0.94}, "shares_at_the_fermi_level_percent": {"La 5d": 46, "Mn 3d": 21, "Si 3p": 9, "Ru 4d": 7, "La 4f": 5, "the rest": 11}, "states_at_the_fermi_level_per_eV_per_atom_of_its_element": {"La 5d": 0.75, "La 4f": 0.079, "Mn 3d": 0.46, "Ru 4d": 0.48, "Si 3p": 0.15}}, "structure": {"cell": {"a": 4.164, "c": 15.06}, "sites": [["La", "2g", 0, 0.5, 0.1661], ["La", "2g", 0, 0.5, 0.6594], ["Mn", "1a", 0, 0, 0], ["Mn", "1b", 0.5, 0.5, 0], ["Mn", "1c", 0.5, 0.5, 0.5], ["Ru", "1d", 0, 0, 0.5], ["Si", "2g", 0, 0.5, 0.4117], ["Si", "2g", 0, 0.5, 0.9026]], "relaxed_in": "r²SCAN", "starting_structure": "a calculated one, made by putting other elements into a structure from the Materials Project or the Crystallography Open Database and relaxing it with the learned potential PET-OMat"}, "ground_state": {"method": "r²SCAN", "program": "our DFT code", "energy_above_hull_meV_per_atom": 25, "magnetic_order": "ferrimagnetic", "kind_of_order_is_decided_in_this_method": false}, "notes_on_the_results": {"notes": ["Within 1.5 eV of the Fermi level the density of states, per eV and atom and averaged over about 0.1 eV, is highest (1.28) at +0.75 eV. Within 1.5 eV of the Fermi level it is lowest (0.48) at +0.15 eV.", "The remaining notes are on the crystal's structure and ground state.", "The magnetic order is undecided, since the lowest states are too close to rank with confidence."]}, "run_times": {"this_property": ["Our DFT code, r²SCAN single point with density of states (12 atoms, 243 k-points, 1,280-point k-mesh for the density of states, spin-polarised): 2.2 min on 16 vCPUs (AMD EPYC)."]}}